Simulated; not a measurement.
{"formula": "La", "space_group": "P6_3/mmc", "property": "the elastic constants, and the bulk, shear and Young's moduli", "method": {"name": "small strains, starting from the crystal as relaxed in vdW-DF2", "program": "VASP 6.6.1", "run_in": "vdW-DF2", "as_run": ["VASP strained the relaxed crystal, in vdW-DF2."], "in_general": "The cell is strained slightly along each independent direction, its atoms are relaxed, and the elastic constants are read from the stresses, in the ground state's own method and magnetic order. The moduli are Hill's means for a dense polycrystal at 0 K. They say how a perfect crystal gives at first, and nothing of when it yields or breaks. Our DFT code, VASP or ABINIT gives the forces and stresses, and our own scripts fit the constants to them. Outside our DFT code they also relax the atoms, and they correct VASP's stress for its cutoff."}, "notes": ["VASP strained the relaxed crystal, in vdW-DF2."], "structure": {"cell": {"a": 3.888, "c": 12.482}, "sites": [["La", "2a", 0, 0, 0], ["La", "2c", "1/3", "2/3", 0.25]], "relaxed_in": "vdW-DF2", "starting_structure": "a measured one from the Crystallography Open Database"}, "values": {"bulk_modulus_in_GPa": 27, "shear_modulus_in_GPa": 14, "Young's_modulus_in_GPa": 35}, "notes_on_the_results": {"notes": ["Elastic constants in GPa (atoms relaxed under strains of about 2%, x along a and y in the plane of a and b): C₁₁ = 46.2, C₁₂ = 20.5, C₁₃ = 14.6, C₃₃ = 50.6, C₄₄ = 12.7.", "A polycrystal, by Hill's mean: bulk modulus 26.9 GPa, shear modulus 13.8 GPa, Young's modulus 35.3 GPa, Poisson's ratio 0.28."]}, "run_times": {"this_calculation": ["The learned potential PET-OMat, finite-difference Hessian to precondition DFT's relaxation, 4 runs (4 atoms): 1 to 7 s each on 4 vCPUs (AMD EPYC), summing to 16 s.", "VASP, vdW-DF2 relaxation in a fixed cell for the elastic constants, 4 runs (4 atoms, 2,166 k-points): from 3.8 min (1 step) to 12 min (3 steps) on 16 vCPUs (AMD EPYC), summing to 30 min.", "Together these used 8.0 vCPU-hours."]}}